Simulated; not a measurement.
{"formula": "C21H16ClNO", "space_group": "P-1", "property": "effective masses", "method": {"name": "r²SCAN+rVV10 without spin–orbit coupling or phonons, as the bare bands' conductivity masses, averaged over each edge's carriers at 300 K", "program": "The DFT code and BoltzTraP2 26.3.1"}, "notes": ["A carrier's mass is the harmonic mean over directions.", "The distance to the next band is the least at one k-point, among the states within 0.1 eV of the edge.", "A density-of-states mass gives the effective density of states at 300 K, and can lie under the conductivity mass where a band isn't parabolic.", "Coordinates of k are in the reciprocal axes of the conventional cell.", "The remaining notes are on the crystal's structure and ground state.", "In a crystal of molecules, the gap in r²SCAN+rVV10 was typically 35 to 45% narrower than by G₀W₀ in our tests."], "values": {"electron_mass_mₑ": 7.1, "electron_masses_by_direction_mₑ": {"at 14° from [01−1]": 3.8, "at 29° from [1−1−1]": 10, "at 7° from [111]": 16}, "electron_density_of_states_mass_mₑ": 5.2, "effective_density_of_conduction_states_at_300_K_per_cm3": 3e+20, "conduction_bottom_at": "zone-boundary point k = (0, 0.5, −0.5)", "distance_to_the_next_conduction_band_eV": 0.0, "hole_mass_mₑ": 10, "hole_masses_by_direction_mₑ": {"at 21° from [11−1]": 6.6, "at 14° from [1−11]": 8.2, "at 9° from [1−1−1]": 40}, "hole_density_of_states_mass_mₑ": 7.0, "effective_density_of_valence_states_at_300_K_per_cm3": 4.6e+20, "valence_top_at": "zone-boundary point k = (0.5, 0.5, 0.5)", "distance_to_the_next_valence_band_eV": 0.0}, "structure": {"cell": {"a": 8.257, "b": 9.712, "c": 10.934, "alpha": 86.14, "beta": 75.44, "gamma": 69.49}, "sites": [["C", "2i", 0.0258, 0.1462, 0.3911], ["C", "2i", 0.0375, 0.0036, 0.2154], ["C", "2i", 0.0418, 0.9416, 0.6619], ["C", "2i", 0.1724, 0.1794, 0.3205], ["C", "2i", 0.182, 0.0395, 0.143], ["C", "2i", 0.1742, 0.4343, 0.6419], ["C", "2i", 0.1846, 0.3189, 0.7252], ["C", "2i", 0.2486, 0.1283, 0.1962], ["C", "2i", 0.2494, 0.6153, 0.0281], ["C", "2i", 0.2547, 0.9912, 0.0091], ["C", "2i", 0.2753, 0.0932, 0.9174], ["C", "2i", 0.276, 0.4892, 0.0995], ["C", "2i", 0.3091, 0.4193, 0.5325], ["C", "2i", 0.3045, 0.729, 0.0536], ["C", "2i", 0.3267, 0.1857, 0.6976], ["C", "2i", 0.3342, 0.0598, 0.7846], ["C", "2i", 0.3587, 0.4746, 0.198], ["C", "2i", 0.3879, 0.712, 0.1528], ["C", "2i", 0.4145, 0.5866, 0.2244], ["C", "2i", 0.452, 0.2871, 0.5044], ["C", "2i", 0.4591, 0.1697, 0.5854], ["H", "2i", 0.0147, 0.0647, 0.8263], ["H", "2i", 0.0347, 0.8125, 0.5123], ["H", "2i", 0.0618, 0.5363, 0.6631], ["H", "2i", 0.0798, 0.3314, 0.8109], ["H", "2i", 0.1571, 0.9668, 0.6086], ["H", "2i", 0.2287, 0.2436, 0.3633], ["H", "2i", 0.2312, 0.4038, 0.0772], ["H", "2i", 0.2345, 0.206, 0.9489], ["H", "2i", 0.302, 0.5108, 0.4691], ["H", "2i", 0.3143, 0.8345, 0.8798], ["H", "2i", 0.3636, 0.1533, 0.1414], ["H", "2i", 0.3825, 0.3749, 0.252], ["H", "2i", 0.4355, 0.7972, 0.1712], ["H", "2i", 0.4842, 0.5751, 0.2983], ["H", "2i", 0.4327, 0.9349, 0.4363], ["H", "2i", 0.4434, 0.726, 0.5815], ["O", "2i", 0.3868, 0.9324, 0.739], ["N", "2i", 0.2846, 0.8511, 0.9758], ["Cl", "2i", 0.1477, 0.6312, 0.9046]], "relaxed_in": "r²SCAN+rVV10", "starting_structure": "a measured one from the Crystallography Open Database"}, "ground_state": {"method": "r²SCAN+rVV10", "program": "dft", "energy_above_hull_meV_per_atom": 223, "magnetic_order": "none"}, "notes_on_the_results": {"notes": ["The remaining notes are on the crystal's structure and ground state.", "Its volume ends 8% smaller than in the measured structure from which it began. The calculation leaves out thermal and zero-point expansion."], "on_the_method": {"known_error": "We have no test on crystals of molecules or on bands as narrow as its electrons' and holes', whose masses depend strongly on the functional, and whose real carriers often hop as small polarons."}}, "run_times": {"this_property": ["r²SCAN+rVV10 single point with band energies, 4 runs (80 atoms, 18 k-points): from 17 s (bands at 38 k-points) to 2.9 min (bands at 320 k-points) on 16 vCPUs, summing to 7.2 min.", "BoltzTraP2, band interpolation and Boltzmann transport (80 atoms, 4 bands, 282 irreducible k-points): 2 s on 4 vCPUs (Intel Xeon).", "Together these used 1.9 vCPU-hours."]}}